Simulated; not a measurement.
{"formula": "Ba2Ag3ZnGa4", "space_group": "P-4m2", "property": "plasma frequency and Fermi velocity", "method": {"name": "r²SCAN", "program": "The DFT code and BoltzTraP2 26.3.1", "known_error": "In our tests on 28 metals, its plasma frequencies missed the measured ones by 13% in the median and were mostly too high, most of all in the magnets Fe and FeSn, at 1.7 and 2.6 times the measured."}, "notes": ["BoltzTraP2 interpolated the bands from 3969 irreducible k-points. The sums over the Fermi surface are at 300 K, without spin–orbit coupling. The plasma frequency is Drude's, unscreened. All electrons are taken to have one mean free path λ, which isn't calculated. Correlations that make electrons heavier are left out."], "structure": {"cell": {"a": 4.62, "c": 10.847}, "sites": [["Ba", "2g", 0, 0.5, 0.2493], ["Ag", "1a", 0, 0, 0], ["Ag", "2g", 0, 0.5, 0.6283], ["Zn", "1b", 0.5, 0.5, 0], ["Ga", "1c", 0.5, 0.5, 0.5], ["Ga", "1d", 0, 0, 0.5], ["Ga", "2g", 0, 0.5, 0.8799]], "relaxed_in": "r²SCAN", "starting_structure": "a calculated one from the Alexandria database"}, "values": {"plasma_frequency_eV": 4.37, "rms_fermi_velocity_1e5_m_per_s": 5.36, "resistivity_times_mean_free_path_1e-16_ohm_m2": 15.3, "lowest_plasma_frequency_eV": 3.04, "highest_plasma_frequency_eV": 4.9, "resistivity_times_mean_free_path_along_best_axis_1e-16_ohm_m2": 11.8, "resistivity_times_mean_free_path_along_worst_axis_1e-16_ohm_m2": 36.4}, "ground_state": {"method": "r²SCAN", "program": "dft", "energy_above_hull_meV_per_atom": 63, "magnetic_order": "none"}, "notes_on_the_results": {"notes": ["The plasma frequency is 4.90 eV in the ab plane and 3.04 along c, with a root mean square of 4.37. On their own k-mesh, these sums have 0.59 states per eV and atom at the Fermi level.", "The resistivity times λ is 11.8 × 10⁻¹⁶ Ω m² in the ab plane and 36.4 along c, with a harmonic mean of 15.3."]}, "run_times": {"this_property": ["r²SCAN single point with band energies (10 atoms, 196 k-points, bands at 40 k-points): 33 s on 4 vCPUs (AMD EPYC).", "r²SCAN single point with band energies, 13 runs (10 atoms, 196 k-points): from 15 s (bands at 98 k-points) to 70 s (bands at 1,323 k-points) on 16 vCPUs (AMD EPYC), summing to 9.0 min.", "BoltzTraP2, band interpolation and Boltzmann transport, 5 runs (10 atoms, 7 bands): from 5 s (40 irreducible k-points) to 18 s (1,470 irreducible k-points) on 4 vCPUs (AMD EPYC), summing to 42 s.", "BoltzTraP2, band interpolation and Boltzmann transport (10 atoms, 7 bands, 3,969 irreducible k-points): 1.9 min on 32 vCPUs (AMD EPYC).", "Together these used 3.5 vCPU-hours."]}}